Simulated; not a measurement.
{"formula": "Na2PtO3", "space_group": "C2/c", "property": "relaxed structure and formation energy", "method": {"name": "r²SCAN", "program": "our DFT code", "known_error": "On oxides and halides in our tests, it missed measured formation enthalpies by 0.07 eV per atom and volumes by 1% on average. Its competing phases and elements may have used any of our builds. Put on one zero, their energies agreed within 0.13 meV per atom in nine of ten, but about one magnetic run in fifty ended in another state."}, "notes": ["A learned potential took the relaxation's first steps, and DFT finished it. No distortion of lower symmetry was looked for, except any that an order of spins or orbitals brings, so the crystal may be unstable against one.", "The values with spin–orbit coupling rest on a further run, with no atom moved. All the others leave it out. In our tests on six compounds, our DFT code and VASP differed by 0.01 eV per atom on average in the coupling's effect on the formation energy.", "The hull is built from a list of measured and predicted phases of these elements, in the same method. Most of those were relaxed by a learned potential and then loosely by DFT, which in a few left the potential's cell as it was.", "In our tests the cohesive energies of 22 transition metals missed by 0.4 eV per atom on average, and a compound carries its elements' errors in proportion.", "A label such as Na1 counts that element's sites, in the structure's order.", "The formation energy is relative to bcc Na, fcc Pt and O₂ molecules.", "A real form can lie above another if it is made at high pressure or temperature. DFT can also misrank two forms, as r²SCAN puts rutile above anatase, and hcp Co above bcc.", "In our tests on compounds of Rh, Ir, Pd, Pt or Au with oxygen or a halogen, the gap in r²SCAN was typically 30 to 50% narrower than HSE06's, which may itself be too wide."], "values": {"formation_energy_eV_per_atom": -1.329, "energy_above_hull_meV_per_atom": 6, "cohesive_energy_eV_per_atom": 4.06, "band_gap_eV": 1.9, "gap_is_direct": false, "least_direct_gap_eV": 2.0, "density_g_per_cm3": 7.16, "volume_Å3_per_atom": 11.18, "magnetic_order": "none", "formation_energy_with_spin_orbit_eV_per_atom": -1.345, "band_gap_with_spin_orbit_eV": 1.88, "least_direct_gap_with_spin_orbit_eV": 1.99, "dimensions_of_bonding": 3, "is_polar": false, "nearest_neighbours_Å": {"Pt–O": 2.06, "Na–O": 2.24}, "neighbours": {"Na1 and Na3": "6 O at 2.27 to 2.44 Å [NaO₆ octahedron, angles 79 to 102°]", "Na2": "6 O (2 at 2.24 and 4 at 2.25 Å) [NaO₆ octahedron, angles 82 to 98°]", "Pt1 and Pt2": "6 O at 2.06 Å [PtO₆ octahedron, angles 81 to 94°]", "O1, O2 and O3": "2 Pt at 2.06 Å and 4 Na at 2.24 to 2.44 Å"}, "shortest_distances_of_other_pairs_Å": {"Na–Na": 3.0, "Na–Pt": 3.13, "Pt–Pt": 3.13}, "lowest_mixture_of_other_formulas": [{"formula": "Na3PtO4", "space_group": "P2/c", "share_of_atoms": 0.833, "formation_energy_eV_per_atom": -1.292, "structure_is_from": "Alexandria"}, {"formula": "NaPt3O4", "space_group": "Pm-3n", "share_of_atoms": 0.167, "formation_energy_eV_per_atom": -0.91, "structure_is_from": "the Materials Project"}], "energy_above_that_mixture_meV_per_atom": -101}, "measured": ["Measured at an unlisted temperature: a = 5.419 Å, b = 9.385 Å, c = 10.752 Å and β = 99.67° (Urland and Hoppe, Zeitschrift für anorganische und allgemeine Chemie 392, 23, 1972; COD 1539408). The relaxed volume is 0.5% smaller. In the measured cell, the relaxed fractional coordinates put every atom within 0.07 Å of its measured place.", "Measured: volume 11.23 Å³/atom (diffraction)."], "structure": {"cell": {"a": 5.432, "b": 9.411, "c": 10.655, "beta": 99.92}, "sites": [["Na", "4c", 0.25, 0.25, 0], ["Na", "4e", 0, 0.5848, 0.25], ["Na", "8f", 0.239, 0.4202, 0.4999], ["Pt", "4e", 0, 0.2506, 0.25], ["Pt", "4e", 0, 0.9176, 0.25], ["O", "8f", 0.1037, 0.0843, 0.1454], ["O", "8f", 0.1451, 0.2354, 0.6453], ["O", "8f", 0.1449, 0.4043, 0.1455]], "relaxed_in": "r²SCAN", "before_relaxation": {"source": "a measured one from the Crystallography Open Database", "space_group": "C2/c", "cell": {"a": 5.419, "b": 9.385, "c": 10.752, "beta": 99.67}, "sites": [["Na", "4c", 0.25, 0.25, 0], ["Na", "4e", 0, 0.582, 0.25], ["Na", "8f", 0.239, 0.422, 0.499], ["Pt", "4e", 0, 0.251, 0.25], ["Pt", "4e", 0, 0.916, 0.25], ["O", "8f", 0.095, 0.085, 0.149], ["O", "8f", 0.146, 0.235, 0.648], ["O", "8f", 0.15, 0.399, 0.148]]}}, "notes_on_the_results": {"notes": ["Through their 6 O, Na1 and Na3 each share edges with 8 Na and 4 Pt, and corners with 2 Na (Na–O–Na 167 to 168°) and 4 Pt. Through its 6 O, Na2 shares edges with 6 Na and 6 Pt, and corners with 6 Na (Na–O–Na 167 to 168°). Through its 6 O, each Pt shares edges with 9 Na and 3 Pt, and corners with 6 Na.", "The crystal lies 6 meV per atom above another structure of this formula, a measured one (COD 1539411) in space group Fddd. That structure has a formation energy of −1.335 eV per atom and 11.1 Å³ per atom, and is listed with 24 atoms in its primitive cell. On its own mesh of k-points, that structure's gap is 2.0 eV in r²SCAN.", "The relaxed crystal is itself among the listed phases, one from the Materials Project, and the Materials Project or the COD lists a sample in its space group.", "No moments survive from a start with parallel spins.", "The band gap is indirect, from the zone-boundary point k = (0.5, 0.5, 0) to a point near k = (0.65, 0, −0.29). The least direct gap lies at the zone-boundary point k = (0.5, 0.5, 0). Here k is in the reciprocal axes of the conventional cell."]}, "run_times": {"relaxation_and_ground_state": ["Our DFT code, r²SCAN single point, 3 runs (24 atoms): from 7 s (30 k-points) to 30 s (40 k-points, spin-polarised) on 4 vCPUs, summing to 57 s.", "Our DFT code, r²SCAN relaxation (24 atoms, 40 k-points, 5 steps): 19 s on 4 vCPUs (Intel Xeon 6975P-C).", "Our DFT code, r²SCAN single point with band energies, 3 runs (24 atoms, 40 k-points): from 8 s (bands at 17 k-points) to 86 s (bands at 110 k-points) on 4 vCPUs, summing to 2.0 min.", "Our DFT code, r²SCAN+SOC single point with band energies (24 atoms, 30 k-points, bands at 11 k-points): 35 s on 4 vCPUs (Intel Xeon 6975P-C).", "Together these used 15 vCPU-minutes."]}}